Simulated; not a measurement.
{"formula": "HfZrS4", "space_group": "C2/m", "property": "refractive index and optical absorption", "method": {"name": "r²SCAN+rVV10 by independent particles, moved to HSE06's gap, without excitons, local fields, phonons or spin–orbit coupling", "program": "dft", "known_error": "In our tests on 54 crystals with direct gaps over 1.2 eV, it missed the refractive index measured below the gap by 3% on average, while Abbe numbers were about a quarter too high, and absorption near the edge was often only half the measured."}, "notes": ["Local fields would lower the index and the absorption most for light polarised perpendicular to its layers. In our tests on four layered semiconductors, that index less the one within the layers was 0.2 to 0.6 too high, so a large birefringence may be half the real one, and a small one many times too small or of the wrong sign.", "The onsets share the error of HSE06's gap. In our tests on 150 semiconductors to which it gave 1 to 4 eV, HSE06 missed the measured gap by 0.3 eV on average, and was up to about 1 eV too narrow in ionic ones.", "Coordinates of k are in the reciprocal axes of the conventional cell.", "The remaining notes are on the crystal's structure and ground state.", "The gap in r²SCAN+rVV10 is typically 20 to 30% too narrow, by our tests."], "caution": "Some of these results are doubtful; see the notes after them.", "values": {"refractive_index_at_long_wavelengths": 2.78, "electronic_permittivity": 7.74, "refractive_index_at_589_nm": 3.2, "refractive_index_at_589_nm_by_polarisation": {"perpendicular to the bc plane": 2.77, "along b": 3.39, "along c": 3.4}, "birefringence_at_long_wavelengths": 0.417, "birefringence_at_589_nm": 0.638, "abbe_number": null, "onset_of_direct_absorption_at_1_per_μm_eV": 2.58, "onset_above_band_gap_eV": 0.93, "onset_of_direct_absorption_at_10_per_μm_eV": 2.72, "direct_absorption_at_589_nm_per_μm": 0.31, "efficiency_of_an_ideal_solar_cell_0.5_μm_thick_by_direct_absorption_percent": 11.4}, "structure": {"cell": {"a": 12.184, "b": 3.655, "c": 6.333, "beta": 99.98}, "sites": [["Hf", "2a", 0, 0, 0], ["Zr", "2d", 0, 0.5, 0.5], ["S", "4i", 0.1201, 0, 0.3706], ["S", "4i", 0.3804, 0, 0.1241]], "relaxed_in": "r²SCAN+rVV10", "starting_structure": "a calculated one from the Alexandria database"}, "ground_state": {"method": "r²SCAN+rVV10", "program": "dft", "energy_above_hull_meV_per_atom": 8, "magnetic_order": "none"}, "notes_on_the_results": {"notes": ["Every transition is moved up by 0.49 eV, which makes the least direct gap 1.86 eV, as in HSE06. The band gap in HSE06 is 1.65 eV, and without phonons nothing is absorbed between the two.", "The transition across r²SCAN+rVV10's least direct gap, at the zone-boundary point k = (1, 0, 0), is weak: its Kane energy 2|p|²/m is 0.07 eV, as a mean over polarisations. That is summed over the 2 transitions within about 0.03 eV of the lowest. The first transition at that point whose mean Kane energy is 1 eV or more lies 0.92 eV higher.", "Direct absorption that is under 1 per μm, but can still matter in a thick piece, begins at the least direct gap of 1.86 eV.", "Some polarisation reaches 1 per μm at 2.21 eV, but from 2.27 to 2.50 eV none does, and only at 2.66 eV do they all. The first polarisation lies at 10° from c and the last perpendicular to the bc plane, 78° apart.", "Up to 9 eV, the mean ε₂, smoothed, has peaks of 16 at 3.3 eV and 8.9 at 6.7 eV.", "Light of 589 nm lies above the direct gap, so the index there is the real part of a complex one, which we haven't tested and which can change fast with the wavelength. The mean index rises by 0.5849 from 656 to 486 nm, for an Abbe number of 3.8, which doesn't count, since the crystal absorbs at or near those wavelengths.", "Sunlight (AM1.5G) offers 23.9 mA/cm² above the band gap of 1.65 eV, of which a film 500 nm thick on a mirror, with no reflection at its front, absorbs 9.3 by direct transitions. With only the radiative loss of a perfect absorber with that gap, a film's efficiency would be 11.4%.", "Spin–orbit coupling, which is left out, narrows the least direct gap by 0.06 eV, and may move the onsets by as much.", "A weaker band lies below the main absorption, and the onset at 1 per μm may be either's."]}, "run_times": {"this_property": ["HSE06 single point with band energies (6 atoms, 135 k-points, bands at 6 k-points): 18 s on 16 vCPUs (AMD EPYC).", "r²SCAN+rVV10 single point with independent-particle optics, 2 runs (6 atoms, 128 k-points): 15 s (1 k-point for the optics, 20 empty bands) and 4.8 min (37 empty bands) on 4 vCPUs (AMD EPYC).", "Together these used 25 vCPU-minutes."]}}